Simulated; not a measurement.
{"formula": "HfTi5Zn4", "space_group": "P4/mmm", "property": "optical response and colour of a metal", "method": {"name": "r²SCAN", "program": "dft", "known_error": "In our tests on 21 metals, its reflectance near 633 nm missed the measured one by 4 percentage points in the median, but by 19 to 28 in copper, TiN and AuAl₂, and in an earlier test by 38 in VN."}, "notes": ["The spectrum is that of independent particles, without local fields or spin–orbit coupling. The free electrons' damping isn't calculated, but taken as 0.1 eV. The transitions between bands are smeared by 0.1 eV, and their lifetimes, which would smooth peaks and dips, are left out.", "A reflectance is a flat surface's at normal incidence, and the colour is that of its mirror reflection in daylight. They and ε are means over polarisations. The film is free-standing and has that mean ε, and the sunlight is AM1.5G. The sphere is far smaller than the wavelength, and a value for a range is a mean over photon energy.", "The lowest plasmon is taken as the first energy at which ε₁ rises through zero with an ε₂ under 2, or under 5 if that zero is sharp. The strongest peak of energy loss can lie far higher. Over 8 eV ε₁ often grazes zero, so the plasmon can be many eV wide, and another zero could have counted. Its energy hasn't been tested against measurement."], "values": {"unscreened_plasma_energy_of_free_electrons_eV": 2.37, "least_unscreened_plasma_energy_over_polarisations_eV": 0.96, "polarisation_of_plasmon_and_onset": "across c", "lowest_plasmon_eV": 15.63, "interband_onset_eV": null, "reflectance_percent": {"450 nm": 54, "550 nm": 53, "633 nm": 58, "650 nm": 58}, "permittivity_at_633_nm": {"ε1": -2.5, "ε2": 22}, "interband_ε2": {"0.5 eV": 53, "0.75 eV": 45, "1 eV": 34, "1.25 eV": 31, "1.5 eV": 28, "2 eV": 21, "3 eV": 11, "5 eV": 5.8}, "plasmonic_quality_−ε1/ε2_at_633_nm": 0.11, "colour_CIELAB": {"L*": 79, "a*": 2, "b*": 0, "C*": 2}, "sunlight_absorbed_by_an_opaque_piece_percent": 43, "daylight_through_a_10_nm_film_percent": 23, "width_of_hyperbolic_range_eV": 0.0, "absorption_of_a_small_sphere_in_water_um2_per_um3": {"400 to 700 nm": 17, "700 to 1350 nm": 4.6}, "mean_interband_ε2_from_800_to_2500_nm": 37}, "structure": {"cell": {"a": 3.104, "c": 16.79}, "sites": [["Hf", "1a", 0, 0, 0], ["Ti", "1d", 0.5, 0.5, 0.5], ["Ti", "2h", 0.5, 0.5, 0.1207], ["Ti", "2h", 0.5, 0.5, 0.3122], ["Zn", "2g", 0, 0, 0.2173], ["Zn", "2g", 0, 0, 0.4064]], "relaxed_in": "r²SCAN", "starting_structure": "a calculated one from the Alexandria database"}, "ground_state": {"method": "r²SCAN", "program": "dft", "energy_above_hull_meV_per_atom": 47, "magnetic_order": "none"}, "notes_on_the_results": {"notes": ["The free electrons' plasma energy is 2.37 eV (2.8 across c and 1.0 along c). The plasmon is given for light polarised across c, where the crystal conducts best. That polarisation's ε₁ first rises through zero at 0.47 eV, but with an ε₂ of 43 that is too damped to count as a plasmon. The lowest zero that is sharp, or has little loss, is the plasmon at 15.63 eV.", "Up to 8 eV, the mean ε₂ of the transitions between bands has a local peak of 11 at 6.9 eV. For light polarised across c, the ε₂ of the transitions between bands is already over 1 at 0.3 eV, the lowest energy that is looked at, so no onset is given. A clear window, in which it stays under 1 just above the plasmon, is looked for only where the plasmon lies under 5 eV.", "Between 0.5 and 5 eV, a small sphere of it in water absorbs with its most prominent peak at 4.40 eV, where its cross-section for each volume is 61 μm² per μm³ and ε is −0.69 + 5.9i for the polarisation that absorbs most. The sphere's plasmon needs ε₁ near −3.5 and a small ε₂.", "From 6.49 eV to 6.84 eV, ε₁ is negative for one polarisation and positive for another, and that is the widest of several such stretches. But to count as hyperbolic it has to be larger in size than ε₂ in both, and no such range is 0.05 eV wide. Within that stretch it comes nearest at 6.68 eV, where ε is 2.0 + 9.3i across c and −1.6 + 9.5i along c."]}, "run_times": {"this_property": ["r²SCAN single point with independent-particle optics (10 atoms, 392 k-points, 147 bands, k·p interpolation between the k-points): 2.6 min on 4 vCPUs (AMD EPYC)."]}}